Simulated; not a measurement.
{"formula": "Ba2CoWO6", "space_group": "Fm-3m", "property": "relaxed structure and ground state", "method": {"name": "r²SCAN", "program": "dft", "spin_orbit_shift_from": {"band gap": "r²SCAN+SOC", "formation energy": "r²SCAN+SOC"}, "in_general": "The crystal is relaxed with density functional theory in a plane-wave PAW code, using r²SCAN, a meta-GGA functional, with spin. DFT starts from a learned potential's guess (PET-MAD or PET-OMat) where that lies near the starting structure, and from the starting structure too where the guess goes far. A few collinear magnetic orders are tried wherever a moment survives, and the relaxation keeps the starting symmetry unless such an order lowers it. All this is at 0 K, for perfectly ordered crystals, without zero-point energy, spin–orbit coupling, a Hubbard U or long-range dispersion forces."}, "structure": {"cell": {"a": 8.104}, "sites": [["Ba", "8c", 0.25, 0.25, 0.25], ["Co", "4a", 0, 0, 0], ["W", "4b", 0.5, 0.5, 0.5], ["O", "24e", 0.2618, 0, 0]], "relaxed_in": "r²SCAN", "starting_structure": "a measured one from the Crystallography Open Database", "before_relaxation": {"space_group": "Fm-3m", "cell": {"a": 8.108}, "sites": [["Ba", "8c", 0.25, 0.25, 0.25], ["Co", "4a", 0, 0, 0], ["W", "4b", 0.5, 0.5, 0.5], ["O", "24e", 0.2625, 0, 0]]}}, "values": {"volume_Å3_per_atom": 13.3, "density_g_per_cm3": 7.66, "formation_energy_eV_per_atom": -2.618, "cohesive_energy_eV_per_atom": 6.0, "band_gap_eV": 0.68, "least_direct_gap_eV": 1.36, "formation_energy_with_spin_orbit_eV_per_atom": -2.612, "band_gap_with_spin_orbit_eV": 0.69, "magnetic_order": "ferromagnetic", "net_spin_moment_μB_per_formula_unit": 3.0, "largest_atomic_spin_moment_μB": 2.61}, "measured": ["Measured at an unlisted temperature: a = 8.108 Å (Martínez-Lope et al., European Journal of Inorganic Chemistry, page 2463, 2002; COD 4031514). The relaxed volume is 0.1% smaller. In the measured cell, the relaxed fractional coordinates put every atom within 0.01 Å of its measured place."], "notes_on_the_results": {"notes": ["Relaxed Ba₂CoWO₆: space group Fm-3m, 10 atoms in the primitive cell, 13.30 Å³ per atom, 7.66 g/cm³", "Neighbours: Ba has 12 O at 2.87 Å [BaO₁₂ cuboctahedron]. Co has 6 O at 2.12 Å [CoO₆ octahedron]. W has 6 O at 1.93 Å [WO₆ octahedron]. O has 1 W at 1.93 Å, 1 Co at 2.12 Å (W–O–Co 180°) and 4 Ba at 2.87 Å. The shortest Ba–Co distance is 3.51 Å and Ba–W 3.51 Å.", "Formation energy: −2.618 eV per atom, from bcc Ba (space group Im-3m), ferromagnetic fcc Co (space group Fm-3m, lower in r²SCAN than its usual form), bcc W (space group Im-3m) and O₂ molecules.", "Magnetism: ferromagnetic, with a net moment of 3.00 μB per formula unit (μ₀M = 0.263 T). The moments within atomic spheres, whose radii are about 0.4 of each atom's shortest bond and so grow with it, are Co 2.61, O 0.05 μB.", "This is the lowest state found from 11 collinear starts. On one structure close to the final one, rougher runs with fewer k-points give the states these energies in meV per Co, by the share of Co–Co pairs that are opposed: parallel, 0; 2/3 at 5.73 Å, +126; half at 5.73 Å, +297. With each relaxed and with the full k-points, the best other state lies 1.2 meV per Co higher. The gap depends on that small lead: on the k-points of the final runs in r²SCAN, the opposed order at +1.2 meV per Co has a gap about 0.4 eV wider than this one's. In the list, the state at +297 is a metal.", "The starting symmetry leaves electrons in a partly filled degenerate level, so strains that split it were tried too, and led to this state.", "Parallel spins gain 326 meV per Co on leaving the crystal's symmetry, under which the electrons share a degenerate level's orbitals equally. That comes from filling some of those orbitals rather than others, together with the distortion, and mostly from the filling if the atoms hardly move.", "Band gap (r²SCAN): 0.68 eV, indirect, from X to Γ. Both edges belong to the minority spin. The least direct gap within one spin is 1.36 eV, at X.", "Band gap in r²SCAN, with spin–orbit coupling: 0.69 eV, against 0.68 eV without it.", "Spin moments in μB with the coupling (and without it, on the same k-mesh), started from the ground state's own along c: Co 2.61 (2.61), net 3.00 (3.00) per formula unit. Orbital moments aren't counted.", "In r²SCAN the coupling raises the formation energy by 0.006 eV per atom, to −2.612."]}, "run_times": {"this_calculation": ["r²SCAN single point, 15 runs: from 3 s (10 atoms, 5×5×5 k-mesh, light settings) to 31 s (10 atoms, 7×7×7 k-mesh, spin-polarised) on 4 vCPUs, summing to 3.7 min.", "r²SCAN single point, 4 runs (20 atoms, spin-polarised): from 7 s (54 k-points, light settings) to 1.7 min (150 k-points) on 16 vCPUs, summing to 2.3 min.", "r²SCAN relaxation, 4 runs (spin-polarised): from 25 s (10 atoms, 5×5×5 k-mesh, 7 steps) to 3.6 min (20 atoms, 72 k-points, 6 steps) on 16 vCPUs (AMD EPYC), summing to 5.7 min.", "r²SCAN relaxation, with its SCF unconverged (20 atoms, 72 k-points, spin-polarised): 40 s on 16 vCPUs (AMD EPYC).", "r²SCAN single point with band energies (10 atoms, 7×7×7 k-mesh, bands at 114 k-points, spin-polarised): 8 s on 16 vCPUs (AMD EPYC).", "r²SCAN single point with band energies (10 atoms, 7×7×7 k-mesh, bands at 9 k-points, spin-polarised): 29 s on 4 vCPUs (AMD EPYC).", "r²SCAN+SOC single point with band energies (10 atoms, 108 k-points, bands at 14 k-points): 53 s on 16 vCPUs (AMD EPYC).", "Together these used 2.9 vCPU-hours."]}}